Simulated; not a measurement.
{"formula": "MgPt2Ag", "space_group": "P4/mmm", "property": "plasma frequency and Fermi velocity", "method": {"name": "r²SCAN", "program": "The DFT code and BoltzTraP2 26.3.1", "known_error": "In our tests on 28 metals, its plasma frequencies missed the measured ones by 13% in the median and were mostly too high, most of all in the magnets Fe and FeSn, at 1.7 and 2.6 times the measured."}, "notes": ["BoltzTraP2 interpolated the bands from 720 irreducible k-points. The sums over the Fermi surface are at 300 K, without spin–orbit coupling. The plasma frequency is Drude's, unscreened. All electrons are taken to have one mean free path λ, which isn't calculated. Correlations that make electrons heavier are left out."], "values": {"plasma_frequency_eV": 6.57, "rms_fermi_velocity_1e5_m_per_s": 8.21, "resistivity_times_mean_free_path_1e-16_ohm_m2": 10.0, "lowest_plasma_frequency_eV": 6.11, "highest_plasma_frequency_eV": 6.79, "resistivity_times_mean_free_path_along_best_axis_1e-16_ohm_m2": 9.6, "resistivity_times_mean_free_path_along_worst_axis_1e-16_ohm_m2": 11.0}, "structure": {"cell": {"a": 4, "c": 3.944}, "sites": [["Mg", "1a", 0, 0, 0], ["Pt", "2e", 0, 0.5, 0.5], ["Ag", "1c", 0.5, 0.5, 0]], "relaxed_in": "r²SCAN", "starting_structure": "a calculated one from the Alexandria database"}, "ground_state": {"method": "r²SCAN", "program": "dft", "energy_above_hull_meV_per_atom": 54, "magnetic_order": "none"}, "notes_on_the_results": {"notes": ["The plasma frequency is 6.79 eV in the ab plane and 6.11 along c, with a root mean square of 6.57. On their own k-mesh, these sums have 0.39 states per eV and atom at the Fermi level.", "The resistivity times λ is 9.60 × 10⁻¹⁶ Ω m² in the ab plane and 11.0 along c, with a harmonic mean of 10.0."]}, "run_times": {"this_property": ["r²SCAN single point with band energies, 5 runs (4 atoms, 686 k-points): from 9 s (bands at 120 k-points) to 19 s (bands at 720 k-points) on 4 vCPUs (AMD EPYC), summing to 71 s.", "BoltzTraP2, band interpolation and Boltzmann transport, 3 runs (4 atoms, 7 bands): from 16 s (294 irreducible k-points) to 19 s (720 irreducible k-points) on 4 vCPUs (AMD EPYC), summing to 54 s.", "Together these used 8.3 vCPU-minutes."]}}